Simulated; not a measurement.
{"material": "Im-3m Ra(100) on Fm-3m Th(100)", "family": "joints between two conductors", "design": {"substrate": "Th", "film": "Ra", "fit": 1}, "method": "One abrupt interface between two stoichiometric slabs in vacuum, at 0 K, with the film strained to the substrate. Indices are on the axes of each space group's standard setting. Each crystal was relaxed beforehand in r²SCAN+rVV10 in VASP. The learned potential PET-MAD ranked its faces and endings, and with D3 chose the arrangement, and but for magnetic metals and some other magnets set the film's thinning and inner displacements and each slab's far face, which DFT holds as they are. r²SCAN+rVV10 in our DFT code (PAW, 480 eV, dipole correction) relaxed up to 6 Å on each side of the interface, and the same atoms of each slab alone, for up to three pairs of endings. The values are those of the pair with the highest work of separation less the cost of its two cuts, which is the potential's less what the bare slabs gain in DFT.", "check_against_measurements": {"summary": "The works were compared with published values for 30 pairs. The 6 pairs of solid elements, whose values rest on estimated surface energies, were 0.27 J/m² off (root mean square), but the 24 of a metal on a carbide, nitride or boride, mostly measured as liquid drops and then raised by 28% (the median by which the solid metals' calculated surface energies exceed their liquids' measured surface tensions), were 1.3 J/m² too high on average, and their differences hardly beat predicting none (1.15 against 1.26 J/m²). The work functions of 41 faces, nearly all of elements, were 0.31 eV off, and 0.11 eV too low on average. Works between other compounds, and the distance, are unchecked. About a fifth of the library was added after this comparison: most of its magnets, ordered alloys and semimetals, every crystal of over 24 atoms, and those with Pr, Nd or a noble gas.", "properties": {"work of separation": {"bar": "missed, with an error in a change of 1.18 J/m², against a bar of 0.45 and 1.44 for predicting no change", "least_change_taken_as_resolved": "1.45 J/m²"}, "contact potential": {"bar": "missed, with an error in a change of 0.41 eV, against a bar of 0.30 and 0.82 for predicting no change", "least_change_taken_as_resolved": "0.45 eV"}}}, "warnings": ["Nothing tests how far the two crystals would react in time, or whether this interface could be grown. Other faces, endings or oxygen contents can give very different values."], "substrate": {"formula": "Th", "space_group": "Fm-3m", "lattice_lengths_A": [5.022, 5.022, 5.022], "face": "(100)", "cells_in_the_ending": 1, "outer_planes_before_relaxing": "Th, Th at 2.5 Å", "bare_work_function_eV": 3.54}, "film": {"formula": "Ra", "space_group": "Im-3m", "lattice_lengths_A": [5.197, 5.197, 5.197], "face": "(100)", "cells_in_the_ending": 1, "outer_planes_before_relaxing": "Ra, Ra at 2.6 Å", "note": "The lattice lengths are the unstrained crystal's, and the bare levels the strained film's.", "bare_work_function_eV": 2.33}, "fit": "1 cell of Ra(100) on 2 of Th(100), with [010] along [001], in 25.2 Å² and 15 atoms; the film is strained by −3.4% and −3.4% in the plane and +2.7% along its normal", "values": {"work_of_separation_J_per_m2": 0.84, "shortest_distance_across_A": 3.58, "contact_potential_eV": -1.21}, "standard_errors": {}, "definitions": {"work_of_separation_J_per_m2": "The energy to part the interface into two relaxed slabs, with the film still strained.", "shortest_distance_across_A": "The shortest distance between an atom of the substrate and one of the film.", "contact_potential_eV": "The film's work function less the substrate's, on the bare faces that join."}, "search": ["the learned potential PET-MAD, with D3's dispersion, relaxed 32 placings, and has a work of separation of 0.77 J/m² for this one"], "other_endings": [], "bonding": "shortest distance across 3.58 Å (Ra–Th, the film's atom first); contacts within 1.17 times their covalent radii and 0.7 Å of both atoms' shortest: Ra–Th 4.0 per nm² at 3.58 Å", "structure": {"cell_A": [[3.551, 3.551, 0.0], [-3.551, 3.551, 0.0], [0.0, 0.0, 38.4]], "symbols": "Th Th Th Th Th Th Th Th Th Th Ra Ra Ra Ra Ra", "substrate_atoms": 10, "positions_from_the_learned_potential_A": [[0.0, 0.01, 7.1], [1.78, 1.78, 9.41], [0.0, 0.0, 11.76], [1.78, 1.78, 14.14], [-3.54, 3.56, 16.39], [0.0, 3.56, 7.1], [-1.77, 1.78, 9.41], [0.0, 3.55, 11.76], [-1.77, 1.78, 14.15], [-0.02, 3.53, 16.78], [-0.35, 6.74, 31.3], [-0.36, 3.19, 28.31], [-0.36, 6.73, 25.57], [-0.36, 3.19, 22.82], [-0.35, 6.76, 19.92]], "relaxed_positions_A": [[0.0, 0.01, 7.1], [1.78, 1.78, 9.41], [0.0, 0.0, 11.76], [1.78, 1.78, 14.28], [-3.55, 3.55, 16.63], [0.0, 3.56, 7.1], [-1.77, 1.78, 9.41], [0.0, 3.55, 11.76], [-1.78, 1.77, 14.28], [-0.02, 3.53, 16.94], [-0.34, 6.76, 31.36], [-0.35, 3.2, 28.36], [-0.35, 6.75, 25.62], [-0.35, 3.2, 23.02], [-0.35, 6.76, 20.17]], "largest_force_eV_per_A": 0.063}, "run_times": ["structure search with the learned potential PET-MAD and D3 (15 atoms): 58 s on 16 vCPUs (AMD EPYC).", "r²SCAN+rVV10 relaxation of a slab in our DFT code, 3 runs (5 to 15 atoms): 39 to 162 s each on 16 vCPUs (AMD EPYC, Intel Xeon).", "r²SCAN+rVV10 single point of a slab in our DFT code, 3 runs (5 to 15 atoms): 17 to 127 s each on 16 vCPUs (AMD EPYC)."]}